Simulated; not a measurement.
{"formula": "Y3Mg3PdPtCu", "space_group": "P-6", "property": "optical response and colour of a metal", "method": {"name": "r²SCAN", "program": "dft", "known_error": "In our tests on 21 metals, its reflectance near 633 nm missed the measured one by 4 percentage points in the median, but by 19 to 28 in copper, TiN and AuAl₂, and in an earlier test by 38 in VN."}, "notes": ["The spectrum is that of independent particles, without local fields or spin–orbit coupling. The free electrons' damping isn't calculated, but taken as 0.1 eV. The transitions between bands are smeared by 0.1 eV, and their lifetimes, which would smooth peaks and dips, are left out.", "A reflectance is a flat surface's at normal incidence, and the colour is that of its mirror reflection in daylight. They and ε are means over polarisations. The film is free-standing and has that mean ε, and the sunlight is AM1.5G. The sphere is far smaller than the wavelength, and a value for a range is a mean over photon energy. The dip is the lowest clear local minimum from 390 to 750 nm, and its place is only rough.", "The lowest plasmon is taken as the first energy at which ε₁ rises through zero with an ε₂ under 2, or under 5 if that zero is sharp. The strongest peak of energy loss can lie far higher. Over 8 eV ε₁ often grazes zero, so the plasmon can be many eV wide, and another zero could have counted. Its energy hasn't been tested against measurement."], "values": {"unscreened_plasma_energy_of_free_electrons_eV": 3.61, "least_unscreened_plasma_energy_over_polarisations_eV": 2.83, "polarisation_of_plasmon_and_onset": "along c", "lowest_plasmon_eV": 11.89, "interband_onset_eV": null, "reflectance_percent": {"450 nm": 50, "550 nm": 60, "633 nm": 64, "650 nm": 64}, "permittivity_at_633_nm": {"ε1": -9.4, "ε2": 18}, "dip_in_reflectance": {"wavelength_nm": 400, "reflectance_percent": 45}, "interband_ε2": {"0.5 eV": 84, "0.75 eV": 69, "1 eV": 36, "1.25 eV": 24, "1.5 eV": 15, "2 eV": 17, "3 eV": 8.7, "5 eV": 4.9}, "plasmonic_quality_−ε1/ε2_at_633_nm": 0.53, "colour_CIELAB": {"L*": 83, "a*": -2, "b*": 9, "C*": 9}, "sunlight_absorbed_by_an_opaque_piece_percent": 35, "daylight_through_a_10_nm_film_percent": 30, "width_of_hyperbolic_range_eV": 0.0, "absorption_of_a_small_sphere_in_water_um2_per_um3": {"400 to 700 nm": 24, "700 to 1350 nm": 5.7}, "mean_interband_ε2_from_800_to_2500_nm": 42}, "structure": {"cell": {"a": 7.487, "c": 3.956}, "sites": [["Y", "3j", 0.0846, 0.3389, 0], ["Mg", "3k", 0.4246, 0.3338, 0.5], ["Pd", "1b", 0, 0, 0.5], ["Pt", "1d", "1/3", "2/3", 0.5], ["Cu", "1e", "2/3", "1/3", 0]], "relaxed_in": "r²SCAN", "starting_structure": "a calculated one from the Open Quantum Materials Database"}, "ground_state": {"method": "r²SCAN", "program": "dft", "energy_above_hull_meV_per_atom": 0, "magnetic_order": "none"}, "notes_on_the_results": {"notes": ["The free electrons' plasma energy is 3.61 eV (2.8 across c and 4.8 along c). The plasmon is given for light polarised along c, where the crystal conducts best. That polarisation's ε₁ first rises through zero at 2.83 eV, but with an ε₂ of 9.0 that is too damped to count as a plasmon. The lowest zero that is sharp, or has little loss, is the plasmon at 11.89 eV.", "Up to 8 eV, the mean ε₂ of the transitions between bands has local peaks of 22 at 1.8 eV and 9.9 at 3.3 eV. For light polarised along c, the ε₂ of the transitions between bands is already over 1 at 0.3 eV, the lowest energy that is looked at, so no onset is given. A clear window, in which it stays under 1 just above the plasmon, is looked for only where the plasmon lies under 5 eV.", "The absorption of a small sphere of it in water has no strong, clear peak between 0.5 and 5 eV, but rises to 90 μm² per μm³ by 5 eV. The sphere's plasmon needs ε₁ near −3.5 and a small ε₂."]}, "run_times": {"this_property": ["r²SCAN single point with independent-particle optics (9 atoms, 396 k-points, 141 bands, k·p interpolation between the k-points): 83 s on 4 vCPUs (AMD EPYC)."]}}